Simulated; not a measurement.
{"material": "amorphous SiO₂/largely crystalline HfO₂ with an oxide layer of 50% Dy and 50% Lu", "family": "dipole layers between amorphous silica and largely crystalline hafnia", "design": {"dopant": "Lu", "codopant": "Dy", "share": 50}, "added_cations_1e14_per_cm2": {"Dy": 3.63, "Lu": 3.63}, "method": "Learned potentials made this structure. NEP89 quenched the two films, and PET-MAD relaxed them, and then, with every mass set to 25 u, melted the middle of the stack at 5000 K, held it at 3200 K for 4.5 ps, cooled it to 1400 K in 9 ps and then to 100 K, and relaxed it. r²SCAN in our DFT code at 500 eV (PAW, Γ point, dipole correction) then relaxed it for up to 12 steps, towards 0.12 eV/Å. Atoms tagged 0 stayed where the potentials put them, and those tagged 2 moved as one body. The undoped stacks' and crystalline oxides' values were calculated beforehand in our DFT code, with the same PAW files. A threshold shift is the vacuum step of a blank, which is the same stack with a layer of HfO₂, less this stack's. The learned potential is poor for open 4f shells, so it melted Y in place of Dy, and only the DFT relaxation tells the two apart. There Dy is trivalent, with its 4f electrons held in the core, so their levels are left out of the gap.", "check_against_measurements": "This method missed its check: for six elements, differences between mean shifts were 0.32 V off, where 0.25 was allowed and predicting no change gives 0.44. That supports a large change's direction, and not its size. The other quantities are unchecked. Measured with Dy alone, in other stacks: about −0.25 V from a 1 nm cap, of which an unknown share reached the interface (Van Elshocht et al., Journal of Vacuum Science and Technology B 27, 209, 2009). No measured shift was compared for Lu.", "limits": "There is no silicon channel, gate metal or fixed charge, and the layer was put at the interface by hand. The potentials have no explicit long-range electrostatics. PET-MAD's energies favour large dipoles more than r²SCAN's do, so it probably exaggerates differences between layers. The slab's free faces can set its gap. The melt's height is fixed by an assumed volume for each oxide, which the added thickness mostly repeats.", "note": "This is one small glass. Its step scatters from glass to glass by 0.6 to 1.2 V, depending on the layer, so only the mean of many is a prediction. A state's shares are as our DFT code divides it among the atoms, and another division would give other shares.", "caution": "Some of these results are doubtful; see the notes after them.", "zero_of_the_shifts": "The blank only adds HfO₂ to HfO₂, which should shift nothing, yet its vacuum step lies 0.26 ± 0.05 V from that of the stack with no layer, for an unknown cause. So the zero of these shifts is unsure by about that much, and those from the blank were mostly more negative than the measured ones.", "threshold_shift_of_all_cells_V": {"mean": -0.386, "standard_error": 0.072, "cells": 128, "mean_from_the_stack_with_no_layer": -0.121}, "r2SCAN": {"vacuum_step_hafnia_less_silica_eV": 0.377, "slab_gap_eV": 3.529, "highest_filled_state_shares": {"Si": 0.0, "O": 0.95, "Hf": 0.05, "Lu": 0.0, "Dy": 0.0}, "lowest_empty_state_shares": {"Si": 0.25, "O": 0.69, "Hf": 0.01, "Lu": 0.03, "Dy": 0.03}, "threshold_shift_V": -1.618, "largest_force_left_eV_per_angstrom": 0.072, "dopants": {"Dy": {"effective_coordination_number": 4.89, "oxygen_bond_angstrom": 2.234, "share_of_its_oxygens_on_Si": 0.62, "share_of_its_oxygens_on_Hf": 0.44}, "Lu": {"effective_coordination_number": 5.32, "oxygen_bond_angstrom": 2.238, "share_of_its_oxygens_on_Si": 0.65, "share_of_its_oxygens_on_Hf": 0.41}}, "Si_O_Si_bridges": 39, "oxygens_on_one_Si": 18, "O_O_bonds": 0}, "structure_from_the_learned_potentials": {"cell_angstrom": [10.5, 10.5, 29.0], "elements": "Si Si O O O O Si Si O Si Si Si O O Si O O O O O Si Si Si O Si Si O O Si Si O Si O O O O O Si Si O O O O O O O O O O O Si O Si O O O Si O O O Si O O O O O O O O Si Si O O O O O Hf Hf Hf O O O Hf O O O O O Hf O Hf O Hf O O O O Hf O O Hf O Hf Hf Hf O O Hf Hf O Hf O O O O O Hf O O O O O Hf Hf Hf O Hf O Hf O O O O O O Hf O O O O O Hf O Hf O O O O O Lu Dy Dy O O Lu O O Dy Dy Lu O Lu O O", "tags": "11101110100010000010101010011111000100001110011001001010010111100110010111211111121212222121212112221222111211222212111221212112221111222222112111111111111111111111", "positions_angstrom": [[2.027, 9.348, 14.629], [8.171, 1.121, 9.192], [1.795, 5.643, 9.563], [2.651, 1.291, 7.179], [6.841, 0.505, 14.3], [0.548, 1.59, 12.121], [7.572, 1.935, 14.614], [8.625, 1.405, 6.07], [9.622, 8.809, 11.849], [2.862, 2.906, 7.11], [1.826, 6.92, 8.462], [10.411, 3.842, 6.02], [9.156, 1.589, 14.388], [6.499, 3.457, 7.343], [7.624, 4.631, 7.387], [4.256, 3.054, 6.188], [7.015, 5.874, 6.563], [8.949, 10.359, 5.647], [3.132, 5.818, 12.585], [7.37, 8.236, 5.521], [0.492, 1.438, 10.521], [3.783, 0.12, 7.217], [2.044, 3.964, 9.685], [3.461, 9.398, 6.186], [8.167, 8.182, 11.558], [7.291, 8.768, 8.728], [8.755, 1.414, 7.713], [5.906, 5.113, 14.221], [9.286, 5.55, 12.448], [7.725, 4.064, 10.362], [9.048, 4.394, 11.304], [3.212, 4.186, 12.509], [2.096, 7.242, 5.316], [6.136, 8.044, 7.838], [7.091, 1.838, 5.584], [0.177, 3.986, 15.285], [9.135, 4.276, 6.933], [0.604, 6.722, 5.804], [6.324, 7.329, 6.374], [3.176, 3.6, 8.568], [2.204, 3.719, 13.678], [7.297, 2.568, 16.058], [7.556, 2.476, 9.913], [7.843, 4.937, 8.951], [9.776, 2.42, 5.438], [7.608, 7.97, 10.062], [1.705, 8.231, 9.444], [1.421, 3.504, 6.603], [3.222, 7.095, 7.639], [8.143, 6.688, 12.203], [3.409, 7.758, 6.161], [8.639, 8.682, 7.768], [6.092, 4.072, 12.963], [4.869, 7.239, 5.652], [3.252, 9.077, 11.243], [10.0, 7.893, 5.539], [8.78, 8.806, 6.12], [1.618, 0.36, 9.989], [7.026, 10.352, 8.975], [6.517, 4.472, 11.411], [9.623, 5.181, 15.471], [4.608, 3.436, 12.816], [0.8, 2.891, 9.703], [5.224, 0.85, 6.992], [3.758, 9.966, 8.678], [0.332, 5.989, 12.487], [2.779, 3.701, 11.062], [0.204, 5.249, 5.183], [0.657, 6.54, 7.421], [2.659, 9.63, 9.852], [5.748, 2.313, 6.471], [9.513, 0.834, 10.082], [3.238, 2.93, 16.488], [6.315, 2.441, 20.039], [7.964, 2.45, 23.812], [9.048, 9.527, 20.199], [7.45, 5.815, 18.385], [5.005, 4.039, 19.749], [2.03, 6.032, 18.126], [5.465, 8.238, 14.729], [6.409, 9.606, 20.107], [2.714, 5.955, 23.805], [9.931, 7.76, 19.748], [10.405, 2.453, 23.754], [8.764, 1.3, 18.924], [7.966, 5.949, 23.807], [2.707, 9.454, 23.809], [10.359, 7.706, 21.798], [9.11, 7.702, 23.384], [1.062, 5.956, 20.058], [6.523, 9.45, 22.284], [0.764, 2.505, 20.091], [9.111, 0.699, 23.386], [0.58, 7.581, 18.039], [7.636, 4.197, 21.995], [4.197, 9.951, 17.77], [5.967, 6.487, 16.859], [3.857, 0.701, 23.384], [5.109, 0.7, 21.8], [7.638, 0.698, 21.998], [2.338, 2.681, 18.185], [5.11, 7.699, 21.797], [3.857, 7.703, 23.381], [3.86, 4.202, 23.386], [10.459, 0.6, 19.646], [1.528, 0.776, 18.253], [3.45, 4.662, 18.626], [1.274, 5.955, 22.278], [7.812, 9.788, 18.667], [2.068, 8.818, 16.205], [6.524, 5.949, 22.283], [7.637, 7.701, 21.996], [5.109, 4.2, 21.801], [10.361, 0.701, 21.799], [0.978, 9.32, 20.103], [10.406, 5.954, 23.751], [10.349, 8.556, 16.318], [3.496, 9.829, 20.195], [3.83, 2.244, 19.442], [2.387, 7.705, 21.99], [2.388, 0.704, 21.993], [3.278, 7.5, 18.5], [6.522, 2.447, 22.284], [7.315, 2.437, 18.082], [1.271, 9.455, 22.279], [6.001, 4.056, 17.928], [4.973, 0.444, 19.576], [10.401, 9.455, 23.754], [1.274, 2.453, 22.281], [2.712, 2.454, 23.81], [0.913, 4.229, 18.05], [0.505, 10.026, 14.697], [8.558, 3.966, 18.619], [3.058, 5.984, 16.183], [5.148, 9.45, 23.752], [9.11, 4.198, 23.382], [5.154, 2.45, 23.758], [5.156, 5.954, 23.757], [7.959, 9.45, 23.817], [2.388, 4.203, 21.995], [6.238, 5.669, 20.004], [10.216, 4.332, 19.704], [10.36, 4.199, 21.796], [2.481, 9.366, 18.647], [3.18, 10.352, 14.191], [7.12, 2.92, 13.404], [7.119, 9.097, 12.402], [9.72, 9.834, 17.634], [0.119, 6.495, 15.639], [1.758, 5.734, 14.461], [8.897, 9.986, 13.625], [5.225, 9.812, 13.394], [8.694, 8.423, 15.155], [6.44, 0.617, 17.967], [1.866, 7.363, 11.722], [8.116, 7.791, 18.326], [8.384, 5.5, 16.445], [0.808, 2.084, 14.198], [4.401, 8.049, 16.634], [4.685, 4.513, 16.283], [1.945, 7.966, 13.754], [7.094, 6.804, 14.987], [8.986, 6.0, 19.868], [8.821, 5.24, 14.008]]}, "structure_after_r2SCAN": {"cell_angstrom": [10.5, 10.5, 29.0], "elements": "Si Si O O O O Si Si O Si Si Si O O Si O O O O O Si Si Si O Si Si O O Si Si O Si O O O O O Si Si O O O O O O O O O O O Si O Si O O O Si O O O Si O O O O O O O O Si Si O O O O O Hf Hf Hf O O O Hf O O O O O Hf O Hf O Hf O O O O Hf O O Hf O Hf Hf Hf O O Hf Hf O Hf O O O O O Hf O O O O O Hf Hf Hf O Hf O Hf O O O O O O Hf O O O O O Hf O Hf O O O O O Lu Dy Dy O O Lu O O Dy Dy Lu O Lu O O", "tags": "11101110100010000010101010011111000100001110011001001010010111100110010111211111121212222121212112221222111211222212111221212112221111222222112111111111111111111111", "positions_angstrom": [[2.083, 9.253, 14.518], [8.174, 1.106, 9.188], [1.806, 5.63, 9.543], [2.651, 1.291, 7.179], [6.907, 0.414, 14.163], [0.583, 1.592, 12.066], [7.614, 1.854, 14.464], [8.625, 1.405, 6.07], [9.712, 8.711, 11.743], [2.862, 2.906, 7.11], [1.826, 6.92, 8.462], [10.411, 3.842, 6.02], [9.202, 1.505, 14.302], [6.499, 3.457, 7.343], [7.624, 4.631, 7.387], [4.256, 3.054, 6.188], [7.015, 5.874, 6.563], [8.949, 10.359, 5.647], [3.193, 5.708, 12.492], [7.37, 8.236, 5.521], [0.494, 1.433, 10.48], [3.783, 0.12, 7.217], [2.016, 3.939, 9.663], [3.461, 9.398, 6.186], [8.25, 8.096, 11.483], [7.291, 8.768, 8.728], [8.755, 1.414, 7.713], [5.943, 4.978, 14.111], [9.346, 5.446, 12.353], [7.735, 4.026, 10.323], [9.086, 4.293, 11.219], [3.258, 4.077, 12.438], [2.096, 7.242, 5.316], [6.136, 8.044, 7.838], [7.091, 1.838, 5.584], [0.217, 3.854, 15.161], [9.135, 4.276, 6.933], [0.604, 6.722, 5.804], [6.324, 7.329, 6.374], [3.176, 3.6, 8.568], [2.293, 3.611, 13.633], [7.252, 2.518, 15.869], [7.532, 2.451, 9.869], [7.843, 4.937, 8.951], [9.776, 2.42, 5.438], [7.635, 7.907, 10.004], [1.69, 8.237, 9.408], [1.421, 3.504, 6.603], [3.222, 7.095, 7.639], [8.22, 6.599, 12.11], [3.409, 7.758, 6.161], [8.639, 8.682, 7.768], [6.128, 3.959, 12.851], [4.869, 7.239, 5.652], [3.265, 9.039, 11.2], [10.0, 7.893, 5.539], [8.78, 8.806, 6.12], [1.62, 0.354, 9.949], [7.026, 10.352, 8.975], [6.529, 4.47, 11.335], [9.658, 5.04, 15.339], [4.657, 3.306, 12.663], [0.77, 2.871, 9.619], [5.224, 0.85, 6.992], [3.758, 9.966, 8.678], [0.39, 5.878, 12.385], [2.731, 3.593, 11.023], [0.204, 5.249, 5.183], [0.657, 6.54, 7.421], [2.651, 9.622, 9.842], [5.748, 2.313, 6.471], [9.514, 0.817, 10.066], [3.299, 2.795, 16.328], [6.398, 2.286, 19.835], [8.046, 2.294, 23.612], [9.122, 9.391, 20.003], [7.518, 5.678, 18.243], [5.071, 3.882, 19.576], [2.096, 5.884, 18.001], [5.554, 8.117, 14.573], [6.493, 9.464, 19.903], [2.796, 5.799, 23.606], [9.995, 7.621, 19.57], [10.488, 2.297, 23.555], [8.838, 1.16, 18.714], [8.048, 5.793, 23.607], [2.79, 9.298, 23.609], [10.442, 7.55, 21.598], [9.193, 7.546, 23.185], [1.134, 5.798, 19.877], [6.606, 9.294, 22.084], [0.852, 2.358, 19.882], [9.194, 0.543, 23.187], [0.614, 7.386, 17.848], [7.719, 4.041, 21.795], [4.293, 9.783, 17.564], [6.028, 6.364, 16.705], [3.94, 0.545, 23.185], [5.192, 0.544, 21.6], [7.721, 0.542, 21.799], [2.407, 2.544, 18.032], [5.193, 7.543, 21.598], [3.94, 7.547, 23.182], [3.942, 4.046, 23.186], [10.529, 0.451, 19.445], [1.605, 0.645, 18.047], [3.494, 4.506, 18.5], [1.356, 5.799, 22.079], [7.886, 9.649, 18.473], [2.107, 8.703, 16.079], [6.606, 5.793, 22.084], [7.72, 7.546, 21.797], [5.192, 4.045, 21.602], [10.444, 0.545, 21.599], [1.053, 9.169, 19.892], [10.489, 5.798, 23.552], [10.408, 8.404, 16.176], [3.572, 9.709, 19.996], [3.92, 2.089, 19.247], [2.47, 7.55, 21.79], [2.471, 0.549, 21.793], [3.325, 7.364, 18.332], [6.605, 2.291, 22.085], [7.378, 2.301, 17.913], [1.354, 9.299, 22.08], [6.062, 3.929, 17.768], [5.059, 0.29, 19.373], [10.484, 9.299, 23.554], [1.357, 2.298, 22.082], [2.795, 2.298, 23.61], [0.97, 4.089, 17.857], [0.576, 9.95, 14.552], [8.621, 3.822, 18.444], [3.139, 5.847, 16.04], [5.231, 9.294, 23.552], [9.193, 4.043, 23.182], [5.237, 2.294, 23.558], [5.239, 5.798, 23.558], [8.041, 9.295, 23.617], [2.471, 4.048, 21.795], [6.302, 5.526, 19.831], [10.284, 4.179, 19.516], [10.443, 4.044, 21.596], [2.566, 9.248, 18.455], [3.258, 10.225, 14.079], [7.178, 2.799, 13.207], [7.206, 9.02, 12.305], [9.828, 9.702, 17.471], [0.14, 6.361, 15.464], [1.816, 5.614, 14.376], [8.961, 9.902, 13.53], [5.3, 9.718, 13.294], [8.742, 8.315, 15.002], [6.52, 0.479, 17.751], [1.911, 7.274, 11.656], [8.209, 7.656, 18.119], [8.424, 5.36, 16.302], [0.869, 1.969, 14.157], [4.442, 7.87, 16.463], [4.77, 4.353, 16.117], [1.994, 7.856, 13.666], [7.163, 6.693, 14.859], [9.06, 5.854, 19.686], [8.858, 5.088, 13.878]]}, "notes_on_the_results": {"known_limit": "Where our DFT code holds a lanthanide's 4f shell in the core, it uses pslibrary's PAW files with an added f projector. That projector was set by agreement with VASP, so a repeat in VASP isn't wholly independent. "}, "run_times": ["melt and quench of 2 cells with the learned potential PET-MAD, 64 runs (164 atoms): 3,044 to 5,144 s each on 4 vCPUs (AMD EPYC).", "r²SCAN relaxation in our DFT code, 128 runs (164 atoms): 127 to 1,263 s each on 16 vCPUs (AMD EPYC, Intel Xeon).", "HSE06 single point in our DFT code, 4 runs (164 atoms): 567 to 900 s each on 16 vCPUs (AMD EPYC)."]}